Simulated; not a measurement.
{"fragment": "Si3H8", "formula": "Si3H8", "face": "NiSi(111)", "about": "Part of a network of reactions for the thermal atomic layer deposition of NiSi on itself. The slab was cut from the crystal at rev-vdW-DF2's lattice (a = 5.156, b = 3.364, c = 5.600 Å), and is 8.2 Å thick, with its lowest 57% of atoms held and Ni and Si outermost. In rev-vdW-DF2 it had the lowest surface energy, by only 1 to 3%, of 39 endings of 9 low-index faces that aren't polar, each in its smallest cell, at chemical potentials midway between those of the film's equilibria with its two neighbouring solids. In rev-vdW-DF2's tests of this slab with Cl, CO and an adatom, a finer k-mesh than the energies' moved an energy of adsorption by up to 0.01 eV (0.8%), a wider cell (where the site was the same) by 0.009 eV (0.7%), and more held layers by 0.03 eV (2.3%), where the percentages are of those energies' mean size.", "method": "Plane-wave PAW DFT. rev-vdW-DF2 made the structures and vibrations, from starts that learned potentials proposed, and r²SCAN+rVV10, optB88-vdW and RPBE are single points on those structures. optB88-vdW is close kin to rev-vdW-DF2, so their agreement shows little, and RPBE has no dispersion, so it binds large fragments too weakly. A star marks what is adsorbed. Each fragment is alone in its cell on a clean face, where a film that grows is crowded and rough. Energies are electronic, with no zero-point energy unless they say so. The slab is Ni42Si48, with its lowest 51 atoms held, in a cell of 1.16 nm² by 25 Å, with a dipole correction. Its k-mesh is 2×2 shifted for structures and 3×3 shifted for energies, which are extrapolated from a Gaussian smearing of 0.2 eV. Each energy had a search for lower electronic states. rev-vdW-DF2's also tested for a magnet, and the other methods have spin only where it found one. Free molecules and solids were relaxed in rev-vdW-DF2 too, in cells and meshes of their own, and each method has one cutoff for them and the slab. Atoms count as bonded within 1.22 times the sum of their covalent radii plus 0.1 Å, and hollows of different stacking aren't told apart. Wavenumbers are with the slab held still, so by the reduced mass the stretch of a bond to one of its atoms is too low, by up to about half where that atom is much the lighter.", "search": "The learned potential PET-MAD relaxed 112 starts, which were made by bringing the free molecule down onto the face, and as that could put its centre on the slab, 48 more that were docked. It then tried 64 changes to the lowest. Another learned potential relaxed 144 more starts. DFT relaxed 5 of the proposed structures.", "known_errors": ["Against 9 binding energies of H, O and small molecules on Ru, Rh and Ir, derived from measurements, the mean absolute error was 0.33 eV (29% of the mean size) in rev-vdW-DF2, 0.49 (43%) in r²SCAN+rVV10, 0.33 (29%) in optB88-vdW and 0.29 (25%) in RPBE. In rev-vdW-DF2, all of them were too strong. RPBE's error is mostly that of NH₃ and two alkanes, which it binds too weakly or not at all. In rev-vdW-DF2, 7 differences between them of over 0.2 eV (0.61 on average) were 25% off, and 100% had the right sign. So rev-vdW-DF2 missed our pass mark (0.2 eV and 25%, with differences under 50% off and 85% right in sign). Trends between faces are barely tested. No measured case had a halogen, a precursor or a large ligand, or was on Mo or a compound.", "A random 75 early fragments were searched again, about three times as hard and from another seed. In rev-vdW-DF2 that found a state over 0.1 eV lower (3% of a mean formation energy) in 6 of them, by at most 0.8 eV. The larger ones among them had had about 50 to 65 starts on PET-MAD, where later ones have 112."], "first_starts_that_became_something_else_on_PET-MAD": {"SiH3SiH2SiH2* + H*": 6, "SiH3SiHSiH3* + H*": 2}, "adsorption_energy_eV": {"reaction": "Si3H8(g) → Si3H8*", "rev-vdW-DF2": -0.6, "r²SCAN+rVV10": -0.63, "optB88-vdW": -0.67, "RPBE": 0.28, "range": "0.95 eV, 174% of their mean size (0.07 eV without RPBE)", "signs": "differ, but only by RPBE's"}, "formation_energy_eV": {"reaction": "3 SiH4(g) → Si3H8* + 2 H2(g)", "rev-vdW-DF2": -0.44, "r²SCAN+rVV10": -0.45, "optB88-vdW": -0.47, "RPBE": 0.48, "range": "0.95 eV, 207% of their mean size (0.03 eV without RPBE)", "signs": "differ, but only by RPBE's"}, "desorption": {"about": "Whole, by detailed balance with an ideal gas, assuming that every collision sticks with no barrier, on 15 sites a nm². It may react sooner. The adsorbate's atoms vibrate harmonically on a rigid slab, with imaginary modes and those under 50 cm⁻¹ raised to that, which understates the entropy of what is loosely bound.", "°C": [200, 300, 400], "rev-vdW-DF2_zero_point_change_on_adsorbing_eV": -0.01, "free_energy_of_adsorption_at_10_Pa_eV": {"rev-vdW-DF2": [0.63, 0.87, 1.12], "r²SCAN+rVV10": [0.59, 0.84, 1.09], "optB88-vdW": [0.56, 0.8, 1.05]}, "log10_rate_constant_per_s": {"rev-vdW-DF2": [10.6, 11.6, 12.2], "r²SCAN+rVV10": [10.2, 11.3, 12.0], "optB88-vdW": [9.8, 10.9, 11.7], "range": [0.8, 0.7, 0.5]}, "unbound_at_this_structure_or_too_weakly_bound_for_a_rate_in": ["RPBE"]}, "in_rev-vdW-DF2": {"bonded": "no bond to the slab", "bonds_to_the_slab_Å": "none, and the nearest contact is 1.95 Å", "own_bonds_Å": {"Si1–H2": 1.5, "Si1–H3": 1.5, "Si1–H4": 1.49, "Si1–Si5": 2.35, "Si5–H6": 1.5, "Si5–H7": 1.55, "Si5–Si8": 2.35, "Si8–H9": 1.49, "Si8–H10": 1.5, "Si8–H11": 1.5}, "bader_charge_e": -0.05, "bader_charges_e": {"Si1": 2.01, "Si5": 1.04, "Si8": 2.02}, "work_function_eV": {"clean": 4.92, "with_it": 4.57}, "largest_move_of_a_slab_atom_Å": 0.08, "wavenumbers_cm-1": "32 38 45 67 78 105 115 151 154 343 370 413 426 459 528 541 639 679 783 824 849 893 900 906 909 1709 2117 2129 2135 2142 2145 2162 2168", "poses_and_their_eV_above_it_on_the_structures_mesh": [["no bond to the slab", 0.0], ["Si to 2 Ni and 1 Si; H to 1 Ni (×2)", 0.02]], "structure_Å": "Si1 0.00 0.00 3.37; H2 -0.17 -0.10 4.86; H3 0.82 -1.16 2.91; H4 -1.34 -0.03 2.73; Si5 1.08 2.04 2.94; H6 2.36 2.10 3.73; H7 1.62 2.11 1.48; Si8 -0.22 3.95 3.38; H9 -1.66 3.66 3.13; H10 -0.03 4.32 4.82; H11 0.23 5.09 2.52"}, "doubts": ["Some of these results are doubtful; see the notes after them."], "notes_on_the_results": {"doubts": ["In DFT 3 of its 5 starts didn't stay whole, and the lowest of those became SiH3SiH2SiH2* + H*, so this minimum may be a high and short-lived one, whose energy is no guide to how strongly the face binds it."]}, "run_times": ["a search for a fragment's poses with the learned potential PET-MAD (101 atoms): 1,032 s on 16 vCPUs (AMD EPYC).", "relaxations with a learned potential, and not DFT (101 atoms): 30 s on one shared H100.", "rev-vdW-DF2 relaxation of a slab, 6 runs (90 to 101 atoms): 40 to 408 s each on 16 vCPUs (AMD EPYC).", "rev-vdW-DF2 single point on a slab, with a search for lower electronic states, 4 runs (90 to 101 atoms): 27 to 380 s each on 16 vCPUs (AMD EPYC).", "r²SCAN+rVV10 single point on a slab, with a search for lower electronic states, 2 runs (90 to 101 atoms): 126 to 158 s each on 16 vCPUs (AMD EPYC).", "optB88-vdW single point on a slab, with a search for lower electronic states, 2 runs (90 to 101 atoms): 44 to 62 s each on 16 vCPUs (AMD EPYC).", "RPBE single point on a slab, with a search for lower electronic states, 2 runs (90 to 101 atoms): 29 to 64 s each on 16 vCPUs (AMD EPYC).", "rev-vdW-DF2 force constants of an adsorbate by finite differences in the DFT code, 2 runs (101 atoms): 426 to 482 s each on 16 vCPUs (AMD EPYC)."]}